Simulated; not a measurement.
{"formula": "HgMn4PaS8", "space_group": "R3m", "property": "plasma frequency and Fermi velocity", "method": {"name": "r²SCAN", "program": "The DFT code and BoltzTraP2 26.3.1", "known_error": "In our tests on 28 metals, its plasma frequencies missed the measured ones by 13% in the median and were mostly too high, most of all in the magnets Fe and FeSn, at 1.7 and 2.6 times the measured."}, "notes": ["BoltzTraP2 interpolated the bands from 198 irreducible k-points. The sums over the Fermi surface are at 300 K, without spin–orbit coupling. The plasma frequency is Drude's, unscreened. All electrons are taken to have one mean free path λ, which isn't calculated. Correlations that make electrons heavier are left out.", "In reality an actinide's 5f bands are much changed by spin–orbit coupling and by correlation, which are left out, so these figures are only a rough guide wherever those bands reach the Fermi level.", "These are the figures of the magnetic order that is given, and can change much with that order.", "The remaining notes are on the crystal's structure and ground state.", "Few compounds of Pa have been made, so a missing competing phase is likelier than usual.", "Without a U, r²SCAN can turn an insulating sulfide or selenide with moments into a metal, as r²SCAN did GaV₄S₈ in our tests, though most such metals had no gap in HSE06 either.", "r²SCAN can give a metal moments that are too large, or that the real one lacks, and can choose the wrong order."], "structure": {"cell": {"a": 7.447, "c": 18.749}, "sites": [["Hg", "3a", 0, 0, 0], ["Mn", "3a", 0, 0, 0.2747], ["Mn", "9b", 0.1635, 0.8365, 0.4739], ["Pa", "3a", 0, 0, 0.6415], ["S", "3a", 0, 0, 0.4039], ["S", "3a", 0, 0, 0.87], ["S", "9b", 0.1584, 0.8416, 0.7319], ["S", "9b", 0.1706, 0.8294, 0.2209]], "relaxed_in": "r²SCAN", "starting_structure": "a calculated one from the Alexandria database"}, "values": {"plasma_frequency_eV": 1.22, "rms_fermi_velocity_1e5_m_per_s": 2.1, "resistivity_times_mean_free_path_1e-16_ohm_m2": 72.9, "lowest_plasma_frequency_eV": 0.7, "highest_plasma_frequency_eV": 1.41, "resistivity_times_mean_free_path_along_best_axis_1e-16_ohm_m2": 55.5, "resistivity_times_mean_free_path_along_worst_axis_1e-16_ohm_m2": 194, "spin_polarisation_of_current_percent": 100}, "ground_state": {"method": "r²SCAN", "program": "dft", "energy_above_hull_meV_per_atom": 33, "magnetic_order": "ferrimagnetic"}, "notes_on_the_results": {"notes": ["The plasma frequency is 1.41 eV in the ab plane and 0.70 along c, with a root mean square of 1.22.", "The resistivity times λ is 55.5 × 10⁻¹⁶ Ω m² in the ab plane and 194 along c, with a harmonic mean of 72.9.", "The mean plasma frequency is 1.22 eV for the majority spin and 0.00 eV for the minority spin, which add in squares. In these sums the two spins have 0.28 and 0.00 states per eV and atom. With one relaxation time, the current's spin polarisation is 100%, in favour of the majority spin."]}, "run_times": {"this_property": ["r²SCAN single point with band energies, 5 runs (14 atoms, 400 k-points, spin-polarised): from 30 s (bands at 40 k-points) to 1.8 min (bands at 320 k-points) on 16 vCPUs (Intel Xeon), summing to 6.0 min.", "BoltzTraP2, band interpolation and Boltzmann transport, 3 runs (14 atoms, 7 bands): from 3 s (85 irreducible k-points) to 4 s (198 irreducible k-points) on 4 vCPUs (AMD EPYC), summing to 11 s.", "Together these used 97 vCPU-minutes."]}}